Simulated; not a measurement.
{"what": "the O 1s, Ga 2p and Zn 2p XPS lines at a defect", "defect": "a vacancy of O", "passivant": "2 H", "place": "2.4 Å into the amorphous InGaZnO₄ from interface 1, amorphous InGaZnO₄ under amorphous Al₂O₃", "stack": "amorphous Al₂O₃ on amorphous InGaZnO₄", "series": ["XPS lines: 2 H, at the vacancy that O74 leaves in a stack of amorphous Al₂O₃ on amorphous InGa₃Zn₂O₈, and in stacks made from the same glass, by the channel's share of In among In and Ga"], "model": "The clean cell has 270 atoms and is 11.0 × 11.0 Å in the plane. It repeats 14 Å of amorphous InGaZnO₄ and 11 Å of amorphous Al₂O₃, with no vacuum. The periodic stack has 14 Å of amorphous InGaZnO₄ and 11 Å of amorphous Al₂O₃, with two abrupt interfaces and no hydrogen. Both glasses were melted and quenched together, with walls to keep their cations from mixing, on the learned potential NEP89, and then annealed on the learned potential PET-MAD, while a restraint kept the layers from polarising along the normal. This one was chosen from 8 that r²SCAN relaxed, by their energies, gaps, built-in fields and odd coordinations. r²SCAN aged it by keeping whichever of 630 local disturbances lowered it, and relaxed its atoms and its period at a fixed area. The disorder of so small a cell leaves a built-in field of about 0.4 V/nm in the amorphous InGaZnO₄, in r²SCAN. It is one model of many possible local structures.", "method": "XPS binding energies by ΔSCF in VASP 6.6.1, with plane waves to 420 eV and PAW potentials, in the screened hybrid HSE06, the meta-GGA r²SCAN and the GGA PBEsol, each self-consistent. A binding energy is the total energy with one core electron taken from one atom, less the ground state's, with the atoms held. The valence electrons relax about the hole. The hole is spherical and has no spin, and the other core electrons are frozen, so there are no multiplets, spin–orbit splittings, satellites or widths. The structures were relaxed beforehand in our DFT code's HSE06. The runs have the one k-point (¼, ¼, ¼). The electron leaves the cell, and the hole's periodic images are removed by this study's own solution of Komsa and Pasquarello's model, with the layers' calculated optical permittivities. That leaves a lone hole at its nearest interface, with the thick layer on each side going on for ever, and with any layer of under 8.5 Å between them as it is. No layer has free carriers. The defect has the lowest form that a search found near its site, from starts that were built by rule or proposed by learned potentials. It's named as it was built, and its bonds show what it became. Only a few of the added and near atoms have a hole. Most near ones were picked for a bond to an added atom or for the largest change of their potential in our DFT code, so they aren't typical. Each charge has the spin that a search for lower electronic states found in our DFT code, and keeps it with the hole. Of the charges that stayed at the defect, those given are up to three that HSE06 has lowest as the Fermi level crosses the upper half of the gap of amorphous InGaZnO₄, with the one at its top, and the neutral one of a bare O vacancy. None under −4 was tried, and those over +4 only for some impurities and added protons. The defect's own images are removed by that model too, with static permittivities, and its cell is lined up with the clean stack at the far atoms. The PAW files are Al_GW, Ga_d, H, In_d, O and Zn. VASP's warning from BRMIX comes once, as a charged cell's run starts from neutral atoms' densities, and is harmless there. Where mixing didn't settle, a run went on by direct minimisation, and any error from FEXCP is that first try's.", "known_errors": "Against measurements, this study's HSE06 values (r²SCAN's at metals) were off on average by 0.32 eV (28.4%) in 55 shifts of atoms at interfaces or defects (with the right sign in 50 of the 51 of 0.3 eV or more), 0.33 eV (12.1%) in 16 shifts between layers (with the right sign in 16 of the 16 of 0.3 eV or more) and 0.42 eV (42% of a typical shift of 1 eV) in 38 lines counted from another element's or from a metal's Fermi level. Our marks are 25% with nine right signs in ten for each of the first two groups, and 0.5 eV for the third. By those, the first misses. Without GeO₂'s values, whose miss led us to change Ge's PAW file, the first group was 0.29 eV (26.6%) off, and the first misses. 49 more measured values have no calculated one. A measured peak's assignment to a bonding is itself often inferred, and some were measured on another shell, as Ga's and Ge's 3d. Of the shifts in the first two groups, O's 12 were 0.50 eV (32.1%) off; Ga's 6 were 0.39 eV (55%) off, too small. As a test of the frozen core, HSE06's shifts between gas molecules were set against all-electron ΔSCF in PySCF: O 1s was, on average over 15 shifts, 0.02 eV (1%) off; Ga 2p was, on average over 2 shifts, 0.08 eV (5%) too large; Zn 2p was, on average over 2 shifts, 0.07 eV (5%) too small. In r²SCAN, a cell of twice the area moved six shifts in three clean stacks by up to 0.04 eV (4% of a shift of 1 eV), and a 4 × 4 mesh of k-points by up to 0.01. A shift between two layers includes this model's interface dipole. Its error can only be judged from the band offsets, which have the functional's own error too. In our DFT code's HSE06 its barrier for holes from amorphous InGaZnO₄ into amorphous Al₂O₃, as a mean over its interfaces, is 1.21 eV (127%) under one laboratory's measurement, and has the opposite sign, so which side's band edge is the higher is probably wrong here. Over this study's defects the size checks average 0.02, 0.03 and 0.07 eV at charges 0, ±1 and ±2 (about 9, 3 and 6% of the initial-state changes), though far-reaching forms have none. At ±3 and ±4, where few have one, the correction for the defect's images averages 0.4 eV (25%). No higher charge has one, so those are the least sure. ", "notes": ["With the defect in charge +4, the passivant has left the vacancy's neighbours, and bonds only to O268 and O83; O268 lies 2.3 Å from its own site in the clean stack; 17 bonds beyond the defect's own atoms have formed or broken, so the changes include a rearrangement of the stack."], "conventions": "A shift is positive where the binding energy is higher, and counts from a layer's mean line in the clean stack: O 1s, Ga 2p and Zn 2p from that of the amorphous InGaZnO₄ and O 1s from that of the amorphous Al₂O₃. A mean line is that of the layer's regular inner atoms, with their mean initial state and the mean screening of up to three of them. A shift's initial-state part is that of the core's Kohn–Sham level in the ground state, and its final-state part is the rest, which comes from how the hole is screened. Where both layers have an element, each atom's shift counts from the layer in which it lies. No shift between the two layers is given, since this model's interface dipole is probably far from a real stack's. Each binding energy is calculated as a difference from the same line in a gas, and put on an absolute scale by the measured O 1s at 539.9 eV in H₂O (as given in Huang, J. Chem. Theory Comput., 20, 7990, 2024) and Zn 2p₃/₂ at 1029.1 eV in Zn (as given in J. Chem. Phys., 68, 696, 1978). A shift uses no measured value. The valence edge of amorphous InGaZnO₄ is its bulk's, at the layer's middle in the clean stack, in each functional's own bands, and a crystal's includes spin–orbit coupling. Its distance from this cell's last filled level is our DFT code's, with r²SCAN's for PBEsol. A measurement from the Fermi level is higher by that level's height over the edge. An IAO charge is an atom's charge in our DFT code's intrinsic atomic orbitals, in HSE06, without the hole. Atoms keep their numbers in the clean stack. A depth counts from the plane that divides two layers, which an interface's own atoms can lie on either side of. Interface 1 is amorphous InGaZnO₄ under amorphous Al₂O₃. Interface 2 is amorphous InGaZnO₄ over amorphous Al₂O₃. Added atoms follow the last. A change is an atom's binding energy with the defect, less its own in the clean stack. Places in Å count from the defect's centre, with z across the layers. In the model of the images the defect is three Gaussian charges of either sign, at that centre and 4 Å above and below it, which add up to its own and are fitted to the far atoms' levels.", "mean_lines_of_the_clean_stack": [{"line": "Ga 2p", "layer": "amorphous InGaZnO₄", "inner_atoms": 11, "of_which_a_hole_counts_in_the_mean": 3, "shift_eV": "the zero", "Ga 2p binding energy from the valence edge of amorphous InGaZnO₄, less that of gaseous GaCl₃ from the vacuum, eV": {"HSE06": -11.14, "r²SCAN": -10.37, "PBEsol": -10.1}, "standard_deviation_of_their_initial_state_shifts_in_PBEsol_eV": 0.19, "slope_of_the_layer's_initial_state_shifts_along_z_in_PBEsol_eV_per_nm": -0.08, "part of the line that is screening by the other layers, in the continuum model, eV": 0.04}, {"line": "Zn 2p", "layer": "amorphous InGaZnO₄", "inner_atoms": 12, "of_which_a_hole_counts_in_the_mean": 3, "shift_eV": "the zero", "Zn 2p₃/₂ binding energy from the valence edge of amorphous InGaZnO₄, eV": {"HSE06": 1019.09, "r²SCAN": 1019.77, "PBEsol": 1019.91}, "standard_deviation_of_their_initial_state_shifts_in_PBEsol_eV": 0.21, "slope_of_the_layer's_initial_state_shifts_along_z_in_PBEsol_eV_per_nm": -0.08, "part of the line that is screening by the other layers, in the continuum model, eV": 0.03}, {"line": "O 1s", "layer": "amorphous InGaZnO₄", "inner_atoms": 45, "of_which_a_hole_counts_in_the_mean": 3, "shift_eV": "the zero", "O 1s binding energy from the valence edge of amorphous InGaZnO₄, eV": {"HSE06": 527.74, "r²SCAN": 528.57, "PBEsol": 528.93}, "standard_deviation_of_their_initial_state_shifts_in_PBEsol_eV": 0.34, "slope_of_the_layer's_initial_state_shifts_along_z_in_PBEsol_eV_per_nm": -0.08, "part of the line that is screening by the other layers, in the continuum model, eV": 0.02}, {"line": "O 1s", "layer": "amorphous Al₂O₃", "inner_atoms": 40, "of_which_a_hole_counts_in_the_mean": 3, "shift_eV": "the zero", "standard_deviation_of_their_initial_state_shifts_in_PBEsol_eV": 0.42, "slope_of_the_layer's_initial_state_shifts_along_z_in_PBEsol_eV_per_nm": 0.22, "part of the line that is screening by the other layers, in the continuum model, eV": -0.05}], "the_same_atoms_in_the_clean_stack": [{"atom": "O268", "place": "0.7 Å into the amorphous InGaZnO₄ from interface 1", "bonds_angstrom": {"Ga3": 1.816, "Al180": 1.858, "Ga12": 2.02}, "bond_angles_degrees": [96, 97, 135], "iao_charge": -0.85, "O 1s shift, eV": {"HSE06": -0.33, "r²SCAN": -0.3, "PBEsol": -0.29}, "parts_of_PBEsol's_shift_eV": {"initial_state": -0.91, "final_state": 0.62}}, {"atom": "O246", "place": "1.7 Å into the amorphous InGaZnO₄ from interface 1", "bonds_angstrom": {"Ga18": 1.814, "Zn47": 1.883, "In40": 2.163}, "bond_angles_degrees": [92, 125, 131], "iao_charge": -0.97, "O 1s shift, eV": {"HSE06": -0.69, "r²SCAN": -0.64, "PBEsol": -0.56}, "parts_of_PBEsol's_shift_eV": {"initial_state": -0.89, "final_state": 0.33}}, {"atom": "Ga12", "place": "0.9 Å into the amorphous InGaZnO₄ from interface 1", "bonds_angstrom": {"O74": 1.863, "O83": 1.894, "O119": 1.935, "O259": 1.961, "O268": 2.02}, "iao_charge": 1.11, "Ga 2p shift, eV": {"HSE06": -0.21, "r²SCAN": -0.21, "PBEsol": -0.18}, "parts_of_PBEsol's_shift_eV": {"initial_state": -0.38, "final_state": 0.2}}, {"atom": "Zn44", "place": "1.8 Å into the amorphous InGaZnO₄ from interface 1", "bonds_angstrom": {"O193": 1.911, "O74": 1.959, "O264": 2.085, "O138": 2.104}, "iao_charge": 1.52, "Zn 2p shift, eV": {"HSE06": 0.26, "r²SCAN": 0.27, "PBEsol": 0.25}, "parts_of_PBEsol's_shift_eV": {"initial_state": 0.1, "final_state": 0.15}}], "with_the_defect": [{"charge": "+4", "net_spin_moment_mu_B": 0, "Fermi levels at which our DFT code's HSE06 has it lowest of the charges that stayed at the defect, in eV over the valence edge of amorphous InGaZnO₄ where that layer comes nearest, in a gap of 2.62 eV": [0.0, 2.02], "place": "1.9 Å into the amorphous InGaZnO₄ from interface 1", "new_bonds_angstrom": {"Ga3–O132": 1.88, "Ga6–O258": 2.26, "Ga8–O130": 1.99, "Ga18–O193": 1.88, "Zn41–O78": 1.96, "Zn43–O85": 2.22, "Zn44–O104": 1.92, "O83–H272": 0.99, "O98–Al182": 2.06, "Al192–O216": 2.1, "O268–H271": 1.0}, "broken_bonds_angstrom": {"Ga8–O83": 2.32, "Ga18–O78": 3.67, "In24–O132": 2.77, "In29–O104": 3.41, "In38–O104": 3.67, "In38–O138": 3.86, "Zn41–O81": 3.52, "Zn41–O132": 3.57, "Zn60–O263": 2.74, "Al180–O268": 4.11}, "atoms_with_a_hole": [{"atom": "O268", "which": "bonded to the added H", "place": "2.4 Å into the amorphous InGaZnO₄ from interface 1", "bonds_angstrom": {"H271": 1.0, "Ga12": 1.801, "Ga3": 1.997}, "bond_angles_degrees": [110, 120, 130], "iao_charge": -0.72, "O 1s shift, eV": {"HSE06": 2.9, "r²SCAN": 2.84, "PBEsol": 2.63}, "parts_of_PBEsol's_shift_eV": {"initial_state": 1.66, "final_state": 0.97}, "change_eV": {"HSE06": 3.24, "r²SCAN": 3.14, "PBEsol": 2.92}, "parts_of_PBEsol's_change_eV": {"initial_state": 2.58, "final_state": 0.34}}, {"atom": "O246", "which": "5.6 Å from the defect's centre", "place": "1.7 Å into the amorphous InGaZnO₄ from interface 1", "bonds_angstrom": {"Ga18": 1.806, "Zn47": 1.909, "In40": 2.205}, "bond_angles_degrees": [109, 118, 126], "iao_charge": -0.95, "O 1s shift, eV": {"HSE06": 0.64, "r²SCAN": 0.63, "PBEsol": 0.61}, "parts_of_PBEsol's_shift_eV": {"initial_state": 0.38, "final_state": 0.23}, "change_eV": {"HSE06": 1.32, "r²SCAN": 1.27, "PBEsol": 1.17}, "parts_of_PBEsol's_change_eV": {"initial_state": 1.28, "final_state": -0.11}}, {"atom": "Ga12", "which": "1.2 Å from the defect's centre", "place": "0.8 Å into the amorphous InGaZnO₄ from interface 1", "bonds_angstrom": {"O268": 1.801, "O119": 1.837, "O83": 1.875, "O259": 1.885}, "iao_charge": 1.19, "Ga 2p shift, eV": {"HSE06": 2.01, "r²SCAN": 1.95, "PBEsol": 1.86}, "parts_of_PBEsol's_shift_eV": {"initial_state": 1.64, "final_state": 0.22}, "change_eV": {"HSE06": 2.22, "r²SCAN": 2.16, "PBEsol": 2.04}, "parts_of_PBEsol's_change_eV": {"initial_state": 2.02, "final_state": 0.02}}, {"atom": "Zn44", "which": "3.3 Å from the defect's centre", "place": "1.7 Å into the amorphous InGaZnO₄ from interface 1", "bonds_angstrom": {"O104": 1.916, "O138": 1.978, "O264": 2.017, "O193": 2.085}, "iao_charge": 1.53, "Zn 2p shift, eV": {"HSE06": 1.22, "r²SCAN": 1.17, "PBEsol": 1.11}, "parts_of_PBEsol's_shift_eV": {"initial_state": 0.94, "final_state": 0.17}, "change_eV": {"HSE06": 0.95, "r²SCAN": 0.9, "PBEsol": 0.86}, "parts_of_PBEsol's_change_eV": {"initial_state": 0.84, "final_state": 0.02}}], "near_atoms_angstrom": {"Ga12": [-0.08, -0.54, 1.02], "O268": [0.67, -0.91, -0.57], "H271": [0.23, -0.6, -1.41], "O83": [-0.72, 1.1, 1.68], "O119": [-1.67, -1.46, 1.16], "H272": [-1.66, 1.9], "O81": [0.18, 0.17, -2.81], "Zn53": [-0.24, 2.06, -2.35], "Ga3": [2.25, -2.05, -1.0], "Ga8": [-1.21, 3.0, 0.45], "O138": [3.09, -1.07, 0.32], "Zn44": [3.19, 0.9, 0.17], "Al168": [0.12, 0.73, 3.47], "Ga7": [-3.44, -0.72, 0.83], "Ga10": [2.05, 0.59, -2.97], "O104": [3.25, 1.16, -1.72], "O117": [-2.96, 2.44, 0.45], "O132": [2.67, -1.3, -2.68], "O225": [-3.32, 0.34, 2.32], "O133": [-1.4, -0.02, 4.04], "In25": [-3.71, 2.49, 2.49], "O246": [1.02, -5.49, 0.15]}, "PBEsol's initial-state changes of the near atoms' lines, with no hole, eV": {"Ga12 2p": 2.02, "O268 1s": 2.58, "O83 1s": 2.63, "O119 1s": 1.15, "Zn53 2p": 0.82, "Ga3 2p": 1.07, "Ga8 2p": 1.21, "O138 1s": 0.26, "Zn44 2p": 0.84, "Al168 2p": 1.72, "Ga7 2p": 0.98, "Ga10 2p": 0.6, "O104 1s": 0.25, "O117 1s": 0.99, "O132 1s": 1.25, "O225 1s": 1.15, "In25 3d": 0.85}}, {"charge": "+2", "net_spin_moment_mu_B": 0, "Fermi levels at which our DFT code's HSE06 has it lowest of the charges that stayed at the defect, in eV over the valence edge of amorphous InGaZnO₄ where that layer comes nearest, in a gap of 2.62 eV": [2.03, 2.62], "place": "1.7 Å into the amorphous InGaZnO₄ from interface 1", "new_bonds_angstrom": {"Ga6–O258": 2.18, "Ga12–H272": 1.7, "Zn44–H272": 1.79, "O246–H271": 1.0}, "broken_bonds_angstrom": {"In40–O246": 2.59}, "atoms_with_a_hole": [{"atom": "O268", "which": "3.9 Å from the defect's centre", "place": "0.8 Å into the amorphous InGaZnO₄ from interface 1", "bonds_angstrom": {"Ga3": 1.783, "Al180": 1.943, "Ga12": 1.95}, "bond_angles_degrees": [96, 116, 131], "iao_charge": -0.81, "O 1s shift, eV": {"HSE06": 0.7, "r²SCAN": 0.69, "PBEsol": 0.64}, "parts_of_PBEsol's_shift_eV": {"initial_state": 0.08, "final_state": 0.56}, "change_eV": {"HSE06": 1.03, "r²SCAN": 0.99, "PBEsol": 0.93}, "parts_of_PBEsol's_change_eV": {"initial_state": 1.0, "final_state": -0.07}}, {"atom": "O246", "which": "bonded to the added H", "place": "1.5 Å into the amorphous InGaZnO₄ from interface 1", "bonds_angstrom": {"H271": 0.996, "Ga18": 1.895, "Zn47": 1.945}, "bond_angles_degrees": [107, 110, 125], "iao_charge": -0.85, "O 1s shift, eV": {"HSE06": 2.09, "r²SCAN": 2.1, "PBEsol": 1.95}, "parts_of_PBEsol's_shift_eV": {"initial_state": 1.06, "final_state": 0.89}, "change_eV": {"HSE06": 2.78, "r²SCAN": 2.73, "PBEsol": 2.51}, "parts_of_PBEsol's_change_eV": {"initial_state": 1.95, "final_state": 0.56}}, {"atom": "Ga12", "which": "bonded to the added H", "place": "0.8 Å into the amorphous InGaZnO₄ from interface 1", "bonds_angstrom": {"H272": 1.696, "O83": 1.875, "O259": 1.925, "O119": 1.943, "O268": 1.95}, "iao_charge": 0.96, "Ga 2p shift, eV": {"HSE06": 0.55, "r²SCAN": 0.51, "PBEsol": 0.49}, "parts_of_PBEsol's_shift_eV": {"initial_state": 0.55, "final_state": -0.06}, "change_eV": {"HSE06": 0.76, "r²SCAN": 0.72, "PBEsol": 0.67}, "parts_of_PBEsol's_change_eV": {"initial_state": 0.93, "final_state": -0.26}}, {"atom": "Zn44", "which": "bonded to the added H", "place": "1.7 Å into the amorphous InGaZnO₄ from interface 1", "bonds_angstrom": {"H272": 1.789, "O193": 1.904, "O138": 2.036, "O264": 2.043}, "iao_charge": 1.51, "Zn 2p shift, eV": {"HSE06": 1.22, "r²SCAN": 1.2, "PBEsol": 1.13}, "parts_of_PBEsol's_shift_eV": {"initial_state": 1.22, "final_state": -0.09}, "change_eV": {"HSE06": 0.96, "r²SCAN": 0.92}, "parts_of_PBEsol's_change_eV": {"initial_state": 1.12, "final_state": -0.24}}], "near_atoms_angstrom": {"H272": [0.23, -1.39, -0.3], "O253": [-0.85, 1.11, -0.75], "Zn44": [1.92, -0.92, 0.07], "O83": [-1.53, -0.45, 1.56], "Ga12": [-0.73, -2.03, 0.94], "Ga8": [-2.07, 1.02, 0.62], "Ga18": [-0.14, 2.67, -1.36], "H271": [-0.61, 3.24, 0.91], "O204": [-1.79, 2.42, 1.76], "O81": [-1.02, -1.49, -3.06], "Ga10": [0.87, -0.99, -3.35], "O246": [-0.11, 3.73, 0.21], "O138": [2.63, -2.76, -0.45], "O268": [0.25, -3.72, 0.96], "Ga3": [1.29, -4.05, -0.44], "O240": [0.11, 3.21, 3.36], "O130": [-3.11, 3.47, -0.18], "Zn47": [1.49, 4.54, 0.98], "Al149": [-2.94, 3.81, 1.62], "In40": [-2.0, 5.05, -0.97], "O105": [-2.28, 5.37, 1.09]}, "PBEsol's initial-state changes of the near atoms' lines, with no hole, eV": {"O253 1s": 0.59, "Zn44 2p": 1.12, "O83 1s": 0.52, "Ga12 2p": 0.93, "Ga8 2p": 0.55, "Ga18 2p": 0.92, "O204 1s": 0.91, "O81 1s": 0.57, "Ga10 2p": 0.5, "O246 1s": 1.95, "O138 1s": 0.86, "O268 1s": 1.0, "Ga3 2p": 0.87, "O240 1s": 0.51, "O130 1s": 0.55, "Zn47 2p": 0.83, "Al149 2p": 0.59, "In40 3d": 0.78, "O105 1s": 0.64}}], "agreement_of_the_functionals_on_the_changes": {"margin": 0.1, "all methods": {"on_each_atom's_sign": {"agree": 8, "disagree": 0}, "on_each_pair's_order": {"agree": 25, "disagree": 0, "too_close_to_tell": 3}}, "r²SCAN against HSE06": {"on_each_atom's_sign": {"agree": 8, "disagree": 0}, "on_each_pair's_order": {"agree": 25, "disagree": 0, "too_close_to_tell": 3}, "mean_difference": -0.0537, "mean_absolute_difference_as_percent_of_the_mean_size": 3.2, "mean_absolute_difference_in_changes_between_atoms_as_percent_of_their_mean_size": 1.8}, "PBEsol against HSE06": {"on_each_atom's_sign": {"agree": 8, "disagree": 0}, "on_each_pair's_order": {"agree": 25, "disagree": 0, "too_close_to_tell": 3}, "mean_difference": -0.16, "mean_absolute_difference_as_percent_of_the_mean_size": 9.7, "mean_absolute_difference_in_changes_between_atoms_as_percent_of_their_mean_size": 9.5}}, "median minutes for one hole on 32 CPUs, with each functional starting from the last one's orbitals": {"PBEsol": 7.0, "r²SCAN": 5.8, "HSE06": 57.8}, "run_times": ["single points of the ground state in VASP, in PBEsol, then r²SCAN, then HSE06, 3 runs (270 to 271 atoms): 6,063 to 7,580 s each on 32 vCPUs (AMD EPYC, Intel Xeon).", "single points with a core hole in VASP, in PBEsol, then r²SCAN, then HSE06, 24 runs (270 to 271 atoms): 3,630 to 7,110 s each on 32 vCPUs (AMD EPYC, Intel Xeon)."]}